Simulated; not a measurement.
{"formula": "Y4As3", "space_group": "R-3m", "property": "plasma frequency and Fermi velocity", "method": {"name": "r²SCAN+rVV10", "program": "The DFT code and BoltzTraP2 26.3.1", "known_error": "In our tests on 28 metals, its plasma frequencies missed the measured ones by 13% in the median and were mostly too high, most of all in the magnets Fe and FeSn, at 1.7 and 2.6 times the measured."}, "notes": ["BoltzTraP2 interpolated the bands from 338 irreducible k-points. The sums over the Fermi surface are at 300 K, without spin–orbit coupling. The plasma frequency is Drude's, unscreened. All electrons are taken to have one mean free path λ, which isn't calculated. Correlations that make electrons heavier are left out.", "These are the figures of the magnetic order that is given, and can change much with that order."], "caution": "The crystal's structure or ground state is in some doubt; see the notes after the results.", "values": {"plasma_frequency_eV": 1.92, "rms_fermi_velocity_1e5_m_per_s": 2.86, "resistivity_times_mean_free_path_1e-16_ohm_m2": 43.9, "lowest_plasma_frequency_eV": 1.63, "highest_plasma_frequency_eV": 2.04, "resistivity_times_mean_free_path_along_best_axis_1e-16_ohm_m2": 39.9, "resistivity_times_mean_free_path_along_worst_axis_1e-16_ohm_m2": 54.8}, "structure": {"cell": {"a": 4.064, "c": 39.206}, "sites": [["Y", "6c", 0, 0, 0.1265], ["Y", "6c", 0, 0, 0.2913], ["As", "3a", 0, 0, 0], ["As", "6c", 0, 0, 0.4196]], "relaxed_in": "r²SCAN+rVV10", "starting_structure": "a calculated one from the Open Quantum Materials Database"}, "ground_state": {"method": "r²SCAN+rVV10", "program": "dft", "energy_above_hull_meV_per_atom": 51, "magnetic_order": "antiferromagnetic"}, "notes_on_the_results": {"notes": ["The plasma frequency is 2.04 eV in the ab plane and 1.63 along c, with a root mean square of 1.92. On their own k-mesh, these sums have 0.46 states per eV and atom at the Fermi level.", "The resistivity times λ is 39.9 × 10⁻¹⁶ Ω m² in the ab plane and 54.8 along c, with a harmonic mean of 43.9.", "The remaining notes are on the crystal's structure and ground state.", "Only some starts reach its moments, and DFT often gives such a metal moments that the real one lacks, so this one's may not be real."]}, "run_times": {"this_property": ["r²SCAN+rVV10 single point with band energies, 5 runs (7 atoms, 432 k-points, spin-polarised): from 21 s (bands at 49 k-points) to 64 s (bands at 320 k-points) on 16 vCPUs (Intel Xeon), summing to 3.7 min.", "BoltzTraP2, band interpolation and Boltzmann transport, 3 runs (7 atoms): from 2 s (4 bands, 49 irreducible k-points) to 3 s (6 bands, 338 irreducible k-points) on 4 vCPUs (AMD EPYC), summing to 8 s.", "Together these used 59 vCPU-minutes."]}}